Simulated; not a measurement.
{"formula": "C36H22F10", "space_group": "P-1", "property": "refractive index and optical absorption", "method": {"name": "r²SCAN+rVV10 by independent particles, moved to HSE06's gap, without excitons, local fields, phonons or spin–orbit coupling", "program": "dft", "known_error": "In our tests on three crystals of molecules or rare-gas atoms the refractive index was 6 to 9% too high, partly because their relaxed cells are denser than the measured ones."}, "notes": ["Local fields, which are strong in a molecule or a molecular ion, would lower the index most along its bonds, and can halve the birefringence.", "The onsets rest on HSE06's gap, which is too narrow in such crystals, and leave out excitons, which lower a real edge and so take back much of that error, or reverse it. In our two tests, that gap lay 0.3 and 0.4 eV above the measured edge of absorption.", "Coordinates of k are in the reciprocal axes of the conventional cell."], "caution": "Some of these results are doubtful; see the notes after them.", "values": {"refractive_index_at_long_wavelengths": 2.06, "electronic_permittivity": 4.58, "refractive_index_at_589_nm": 2.68, "refractive_index_at_589_nm_by_polarisation": {"at 44° from b": 1.52, "at 47° from b": 1.94, "at 43° from a": 4.58}, "birefringence_at_long_wavelengths": 1.377, "birefringence_at_589_nm": 3.059, "abbe_number": null, "onset_of_direct_absorption_at_1_per_μm_eV": 2.09, "onset_above_band_gap_eV": 0.09, "onset_of_direct_absorption_at_10_per_μm_eV": 2.33, "direct_absorption_at_589_nm_per_μm": 1.1, "efficiency_of_an_ideal_solar_cell_0.5_μm_thick_by_direct_absorption_percent": 18.7}, "structure": {"cell": {"a": 5.911, "b": 8.269, "c": 13.903, "alpha": 82.63, "beta": 86.45, "gamma": 84.49}, "sites": [["C", "2i", 0.0045, 0.0106, 0.2777], ["C", "2i", 0.0158, 0.507, 0.2744], ["C", "2i", 0.0221, 0.3759, 0.1263], ["C", "2i", 0.0266, 0.8823, 0.1294], ["C", "2i", 0.1004, 0.0464, 0.3653], ["C", "2i", 0.1147, 0.5467, 0.3598], ["C", "2i", 0.122, 0.4046, 0.2089], ["C", "2i", 0.1234, 0.9109, 0.2131], ["C", "2i", 0.1933, 0.5515, 0.8946], ["C", "2i", 0.1916, 0.0483, 0.8923], ["C", "2i", 0.1995, 0.4189, 0.7511], ["C", "2i", 0.2148, 0.9203, 0.7455], ["C", "2i", 0.3035, 0.4465, 0.8331], ["C", "2i", 0.3119, 0.9496, 0.8293], ["C", "2i", 0.3053, 0.985, 0.3993], ["C", "2i", 0.3118, 0.4787, 0.3989], ["C", "2i", 0.3959, 0.0298, 0.4838], ["C", "2i", 0.3995, 0.532, 0.4813], ["H", "2i", -0.0036, 0.1323, 0.4065], ["H", "2i", 0.0185, 0.6432, 0.3951], ["H", "2i", 0.1211, 0.8053, 0.0804], ["H", "2i", 0.2665, 0.0708, 0.9579], ["H", "2i", 0.293, 0.8558, 0.2284], ["H", "2i", 0.3089, 0.8428, 0.6965], ["H", "2i", 0.2925, 0.1174, 0.5241], ["H", "2i", 0.3015, 0.6306, 0.5147], ["H", "2i", 0.4119, 0.3801, 0.3673], ["H", "2i", 0.4121, 0.8977, 0.3605], ["H", "2i", 0.4814, 0.8953, 0.8457], ["F", "2i", 0.1307, 0.276, 0.0673], ["F", "2i", 0.2929, 0.5836, 0.9722], ["F", "2i", 0.3085, 0.312, 0.6961], ["F", "2i", 0.3303, 0.3305, 0.2238], ["F", "2i", 0.507, 0.3709, 0.8542]], "relaxed_in": "r²SCAN+rVV10", "starting_structure": "a measured one from the Crystallography Open Database"}, "ground_state": {"method": "r²SCAN+rVV10", "program": "dft", "energy_above_hull_meV_per_atom": 292, "magnetic_order": "none"}, "notes_on_the_results": {"notes": ["Every transition is moved up by 0.47 eV, which makes the least direct gap 2.00 eV, as in HSE06. That is also its band gap.", "The transition across r²SCAN+rVV10's least direct gap, at the zone-boundary point k = (0.5, 0, 0.5), is weak: its Kane energy 2|p|²/m is 0.10 eV, as a mean over polarisations. The first transition at that point whose mean Kane energy is 1 eV or more lies 0.32 eV higher.", "Some polarisation reaches 1 per μm at 2.02 eV, and at 3.80 eV all of them do, a spread of 1.78 eV. The first polarisation lies at 44° from b and the last at 44° from c, 87° apart. In between, the strongest absorption falls back to 0.04 per μm, at 3.24 eV.", "Up to 9 eV, the mean ε₂, smoothed by 0.1 eV, has peaks of 14 at 2.5 eV, 1.2 at 4.6 eV, 2.9 at 5.6 eV and 0.97 at 7.5 eV.", "Light of 589 nm lies above the direct gap, so the index there is the real part of a complex one, which we haven't tested and which can change fast with the wavelength. The mean index rises by 0.0288 from 656 to 486 nm, for an Abbe number of 58.5, which doesn't count, since the crystal absorbs at or near those wavelengths.", "The mean indices, the absorption, its onsets and the efficiency are from n and k averaged over the three principal polarisations, whose permittivities are the eigenvalues of the complex tensor. The electronic permittivity is the mean of those eigenvalues in the static limit, and so needn't be the mean index squared. At 589 nm the three polarisations have indices of 1.52, 1.94 and 4.58, and coefficients 4πk/λ of 1.0, 1.2 and 1.0 per μm. The onsets that are given for single polarisations are for linear ones, which needn't be these. Where the polarisations differ much, a real film or powder can be far from their mean, depending on its grains' size and orientation.", "Sunlight (AM1.5G) offers 14.5 mA/cm² above the band gap of 2.00 eV, of which a film 500 nm thick on a mirror, with no reflection at its front, absorbs 12.0. With only the radiative loss of a perfect absorber with that gap, a film's efficiency would be 18.7%.", "At photon energies where a polarisation has a negative ε₁ and an ε₂ under 0.05, it reflects light and hardly absorbs it, so its k counts as zero in the absorption, the onsets and the efficiency. Part of the solar current comes from photon energies at which a polarisation has a negative ε₁, and a flat face would reflect over 90% of its light. Leaving those k out would lower the efficiency from 18.7 to 15.8%.", "The remaining notes are on the crystal's structure and ground state.", "Its volume ends 6% smaller than in the measured structure from which it began. The calculation leaves out thermal and zero-point expansion.", "In our tests on crystals of molecules, so narrow a gap in r²SCAN+rVV10 was typically 25 to 40% narrower than HSE06's, which may itself be too narrow."]}, "run_times": {"this_property": ["HSE06 single point with band energies (68 atoms, 18 k-points, bands at 8 k-points): 62 s on 32 vCPUs (Intel Xeon).", "r²SCAN+rVV10 single point with independent-particle optics (68 atoms, 30 k-points, 281 bands, k·p interpolation between the k-points): 89 s on 16 vCPUs (Intel Xeon).", "r²SCAN+rVV10 single point with independent-particle optics (68 atoms, 30 k-points, 1 k-point for the optics, 88 empty bands): 55 s on 16 vCPUs (Intel Xeon).", "Together these used 71 vCPU-minutes."]}}